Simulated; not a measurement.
{"series": "Guests put into the same voids of amorphous W₆₄B₂₀N₁₆, in which only the guest changes", "guest": "Ag", "host": "amorphous W₆₄B₂₀N₁₆", "what": "One extra Ag atom, put in turn into each cell's roomiest void and the roomiest that lies 4.5 Å or more from that, and the lowest way that was found out of the place in which it comes to rest. That can be the site of a host atom, which it has pushed away. These are single hops, often uphill or with neighbours moving too, and not a path across the film.", "method": "Plane-wave PAW DFT in our DFT code, in neutral cells at the host's own lattice, with a Gaussian smearing of 0.1 eV and no vibrational terms. r²SCAN relaxed the atoms to about 0.025 eV/Å, and ran climbing-image elastic bands to 0.06, at the one k-point (¼, ¼, ¼) and without the program's default test that a top has only one unstable direction. Its energies are single points with a search for lower electronic states, on a shifted 2×2×2 mesh, with a smooth cutoff centred on 510 eV, and are extrapolated to no smearing. PBEsol and RPBE have the same structures, scaled to the host's volume in that functional, with no relaxation or search of their own, so a very low barrier can come out negative. They start from r²SCAN's state, or for a foreign guest from V to Ni afresh, with a moment on it.", "search": "The learned potential PET-MAD-S 1.6 let the guest fall, up to six times, to any lower state that it found within 2 Å or behind a barrier under 0.3 eV. It then pulled it in up to 16 directions until it rested in a well 2 Å or more away, and relaxed up to six of those paths. r²SCAN ran up to four of the lowest. From r²SCAN's start, another learned potential then made bands to up to 32 points around the guest, and r²SCAN ran up to three of the lowest. Where r²SCAN met a lower start, both searches proposed again from there, for up to six rounds in all. r²SCAN's lowest band from the last start that moves the guest 1.8 Å or more is given, with any that ends in a well preferred. In 1 of the voids a like guest's result pointed to a much lower path or site, so its path, or its whole structure with this guest in its place, was tried too, with more rounds from any lower start. ", "definitions": "The solution energy is the cell's with the guest, less the host's and that of an atom of the guest's element. Where the host relaxed to a lower state once the guest was taken out, that state is the reference (host_settled_by_eV). The barrier is the path's top over its start, and the top over the element is the sum of those two. Any settling of the glass along the path counts in its top and end. Where the guest's resting place includes the chief moves of a still lower state, which the same cell reached once a guest was taken out in another run, that one is the reference (host_settled_in_another_run_by_eV). An element's reference is its crystal, relaxed in each functional: face-centred cubic Ag. A rate is (kT/h) exp(−barrier/kT), with that prefactor assumed, for a guest that is already at the start. It ignores the hop back, and so is no rate of diffusion. Neighbours lie within 0.45 Å of the sum of the two covalent radii. Charges and volumes are Bader's, and are null where the program warned of unstable basins at or beside the guest, and for Be, whose charges proved erratic. Moments are Hirshfeld's, and in a host that is otherwise no magnet a small one on the cell alone may be an artefact. atoms_near lists those within 3.6 Å of the guest, by their x, y and z from it in Å. band is at the one k-point, and gives each image's distance of the guest from its start in Å, and its energy in eV. Of the other bands, an unfinished one was usually stopped as too high, so its top is no saddle, and one to no well ends under 0.05 eV below its top. band's_warnings are the program's own codes. estimated_change_at_a_relaxed_volume_eV comes from the pressures and the bulk modulus, and isn't included in any value.", "lab_check": "This missed its check. It rests on three loose measurements of Cu's activation energy, with a mark of 25% on average. The last probably includes the energy of solution, and our mean top over the element is 58% under it. We found no value that we could use for amorphous Ta–N, Ta–Si–N, Ti–Si–N, W–N or a carbide. In 32 scored cases in metallic glasses the same barrier was on average 53% off, and too low in all. So these single hops' barriers and rates shouldn't be taken for those of long-range diffusion. No solution energy was checked.", "known_errors": "Sites differ, so in nitrides and carbides a case's mean solution energy has a standard error of about 0.24 eV (34% of its typical size), and its mean barrier one of 0.23 eV (18%). In other hosts those are 0.16 eV (26%) and 0.18 eV (16%). A missed path leaves a barrier too high, and a missed site leaves a solution energy too high and usually its barrier too low. A settling of the glass that no run exposed counts as binding, and leaves a solution energy too low. The later rounds of the search lowered the first round's top by over 0.1 eV in 161 of 791 voids. In 5% of hops the motion across the top is chiefly the host's, so the barrier of the guest's own step may differ. In 15 cases, a search twice as hard from another seed moved 90 solution energies by a mean of 0.24 eV (31% of their mean size): 22 down and 14 up by over 0.1 eV, and at worst by 2.0. It moved 88 barriers by a mean of 0.29 eV (22% of their mean size): 22 down and 24 up by over 0.1 eV, and at worst by 2.5. It moved those 15 cases' mean barriers by a mean of 0.16 eV (12% of their mean size). Going from the one k-point to the mesh moved 1309 barriers of voids and vacancies by a mean of 0.05 eV (5% of their mean size), and a 3×3×3 mesh then moved 16 voids' barriers by a mean of 0.02 eV (1% of their mean size). VASP's r²SCAN, on the same structures, differed from 23 barriers by a mean of 0.005 eV (0.5% of their mean size). The test of a top's order left 13 voids' barriers unchanged, 12 of them in metallic glasses. Three more, in trial cells of nitrides, gave no comparison, as the repeat found a lower start. No larger cell was tried.", "the_host": {"cells": "3 periodic cells with no surface, chosen from four or five for a low energy and no strong Bragg peak, though so small a cell can be partly ordered or demixed. Learned potentials quenched them from the melt (NEP89, under 1 GPa, at about 10 and 200 K/ps; PET-MAD-S 1.6 at about 400 K/ps), with springs to keep hot anions from pairing. The learned PET-MAD-S 1.6 annealed each briefly and kept whichever of 630 or more local disturbances, swaps of unlike atoms among them, lowered it, and r²SCAN relaxed it to about zero stress. Such a glass can still settle further, and a deposited film can be more porous, less pure or crystalline.", "atoms_in_a_cell": {"B": 22, "N": 18, "W": 70}, "in_r²SCAN_without_spin": {"density_g_cm3": 16.06, "one_cell's_rough_bulk_modulus_GPa": 290, "states_at_the_Fermi_level_per_eV_and_atom": 0.43, "mean_Bader_charges_e": {"B": -0.95, "N": -1.54, "W": 0.7}}}, "over_the_voids": {"solution_energy_eV": {"count": 6, "mean": {"r²SCAN": 2.04, "PBEsol": 1.79, "RPBE": 1.98}, "r²SCAN's_range": [2.95], "r²SCAN's_standard_error": 0.34, "methods'_agreement_beyond_0.05_eV": {"on_each_member's_sign": {"agree": 6, "disagree": 0}, "on_each_pair's_order": {"agree": 14, "disagree": 0, "too_close_to_tell": 1}}}, "barrier_eV": {"count": 6, "mean": {"r²SCAN": 2.22, "PBEsol": 2.25, "RPBE": 2.14}, "r²SCAN's_range": [1.05, 3.64], "r²SCAN's_standard_error": 0.43, "methods'_agreement_beyond_0.05_eV": {"on_each_member's_sign": {"agree": 6, "disagree": 0}, "on_each_pair's_order": {"agree": 14, "disagree": 0, "too_close_to_tell": 1}}}, "top_over_the_element_eV": {"count": 6, "mean": {"r²SCAN": 4.26, "RPBE": 4.12}, "r²SCAN's_range": [3.04, 5.37], "r²SCAN's_standard_error": 0.41, "methods'_agreement_beyond_0.05_eV": {"on_each_member's_sign": {"agree": 6, "disagree": 0}, "on_each_pair's_order": {"agree": 13, "disagree": 1, "too_close_to_tell": 1}}}}, "voids": [{"cell": 1, "doubts": ["Some of these results are doubtful; see the notes after them."], "solution_energy_eV": {"PBEsol": 0.53, "RPBE": 0.57}, "barrier_eV": {"r²SCAN": 2.45, "PBEsol": 2.57, "RPBE": 2.44}, "top_over_the_element_eV": {"r²SCAN": 3.04, "PBEsol": 3.1, "RPBE": 3.01}, "end_over_start_eV": {"r²SCAN": 0.4, "PBEsol": 0.54, "RPBE": 0.48}, "log10_of_the_hop's_rate_per_s": {"100 °C": {"r²SCAN": -20.2, "PBEsol": -21.8, "RPBE": -20.0, "spread": 1.8}, "400 °C": {"r²SCAN": -5.2, "PBEsol": -6.1, "RPBE": -5.1, "spread": 1.0}}, "in_r²SCAN": {"start's_distance_from_the_void_Å": 0.3, "at_the_start": {"neighbours": {"W": {"count": 9, "shortest_Å": 2.63, "mean_Å": 2.86}}, "charge_e": -0.39, "volume_Å³": 16.5, "moment_μB": 0.0}, "host_atoms_displaced_over_1_Å_at_the_start": {"B": 2, "N": 2}, "rise_in_the_cell's_pressure_on_insertion_GPa": 4.0, "estimated_change_at_a_relaxed_volume_eV": {"solution_energy": -0.25, "barrier": -0.13}, "at_the_top": {"neighbours": {"N": {"count": 1, "shortest_Å": 2.26, "mean_Å": 2.26}, "W": {"count": 8, "shortest_Å": 2.61, "mean_Å": 2.78}}, "charge_e": -0.26, "volume_Å³": 15.9, "moment_μB": 0.0, "atoms_near": "N -0.12 1.78 1.39; W 0.63 -1.59 -1.97; N -2.29 -0.93 0.93; W 1.32 0.70 2.20; W -1.35 0.94 -2.13; W 1.34 -2.31 0.59; W 0.99 2.27 -1.21; W -1.37 -2.41 -0.03; W -1.63 2.38 0.30; N 1.20 -1.33 2.35; N -2.82 1.04 -0.67; W 3.05 -0.55 -0.44; N 2.70 1.27 -1.22"}, "moving_most_across_the_top": "W, 3.9 Å from the guest", "at_the_end": {"neighbours": {"B": {"count": 1, "shortest_Å": 2.5, "mean_Å": 2.5}, "N": {"count": 1, "shortest_Å": 2.46, "mean_Å": 2.46}, "W": {"count": 11, "shortest_Å": 2.7, "mean_Å": 3.0}}, "charge_e": -0.12, "volume_Å³": 15.9, "moment_μB": 0.0}, "jump_Å": 3.15, "neighbours_left_behind": 6, "other_atoms_that_moved_over_1_Å": ["W 2.3", "N 1.1"], "band": [[0.0, 0.0], [0.1, 1.25], [0.2, 2.31], [0.2, 1.06], [0.2, 1.08], [0.2, 1.0], [0.1, 0.96], [0.1, 0.75], [0.8, 1.52], [1.9, 1.64], [3.1, 0.25]], "other_bands'_tops_eV": ["3.23", "3.61", "4.41", "4.60 (unfinished)", "5.35 (unfinished)", "5.35 (unfinished)"], "proposed_paths_that_gave_no_band": 1, "moved_with_spin": false, "rise_in_the_cell's_pressure_from_start_to_top_GPa": 0.98}, "notes_on_the_results": {"doubts": ["The motion across the top is chiefly that of other atoms, so the barrier of the hopping atom's own step may differ."]}}, {"cell": 1, "solution_energy_eV": {"r²SCAN": 1.74, "PBEsol": 1.61, "RPBE": 1.78}, "barrier_eV": {"r²SCAN": 3.64, "PBEsol": 3.61, "RPBE": 3.37}, "top_over_the_element_eV": {"r²SCAN": 5.37, "PBEsol": 5.22, "RPBE": 5.15}, "end_over_start_eV": {"r²SCAN": 3.07, "PBEsol": 3.11, "RPBE": 2.84}, "log10_of_the_hop's_rate_per_s": {"100 °C": {"r²SCAN": -36.2, "PBEsol": -35.9, "RPBE": -32.7, "spread": 3.5}, "400 °C": {"r²SCAN": -14.1, "PBEsol": -13.9, "RPBE": -12.1, "spread": 2.0}}, "in_r²SCAN": {"start's_distance_from_the_void_Å": 2.2, "at_the_start": {"neighbours": {"B": {"count": 2, "shortest_Å": 2.17, "mean_Å": 2.42}, "N": {"count": 1, "shortest_Å": 2.23, "mean_Å": 2.23}, "W": {"count": 9, "shortest_Å": 2.62, "mean_Å": 2.95}}, "charge_e": -0.13, "volume_Å³": 15.4, "moment_μB": 0.0}, "host_atoms_displaced_over_1_Å_at_the_start": {"B": 1, "W": 1}, "rise_in_the_cell's_pressure_on_insertion_GPa": 3.97, "estimated_change_at_a_relaxed_volume_eV": {"solution_energy": -0.24, "barrier": -0.18}, "at_the_top": {"neighbours": {"B": {"count": 1, "shortest_Å": 2.14, "mean_Å": 2.14}, "N": {"count": 1, "shortest_Å": 2.5, "mean_Å": 2.5}, "W": {"count": 7, "shortest_Å": 2.45, "mean_Å": 2.7}}, "charge_e": -0.58, "volume_Å³": 16.9, "moment_μB": 0.0, "atoms_near": "B -1.25 0.55 -1.64; W -0.52 -0.33 2.38; N 1.64 1.88 0.00; W 2.34 -1.01 0.39; W 0.06 -1.31 -2.29; W 1.60 1.11 -1.88; W -2.54 -0.95 -0.46; W -2.11 1.72 0.44; W 1.21 1.88 1.98; B -0.25 0.78 -3.14; N -0.81 3.29 -0.46"}, "moving_most_across_the_top": "the guest", "at_the_end": {"neighbours": {"B": {"count": 1, "shortest_Å": 2.21, "mean_Å": 2.21}, "N": {"count": 1, "shortest_Å": 2.31, "mean_Å": 2.31}, "W": {"count": 8, "shortest_Å": 2.48, "mean_Å": 2.71}}, "charge_e": -0.54, "volume_Å³": 15.6, "moment_μB": 0.0}, "jump_Å": 2.68, "neighbours_left_behind": 7, "other_atoms_that_moved_over_1_Å": ["B 1.8", "W 1.2"], "band": [[0.0, 0.0], [0.2, 0.41], [0.3, 0.91], [0.4, 1.26], [1.4, 3.19], [2.3], [2.5, 2.98], [2.7, 2.84], [2.6, 2.87], [2.6, 2.9], [2.7, 2.93]], "band's_warnings": ["neb_end_point"], "other_bands'_tops_eV": ["3.27", "3.97 (unfinished)", "4.39 (unfinished)", "5.26 (unfinished)"], "moved_with_spin": false, "rise_in_the_cell's_pressure_from_start_to_top_GPa": 1.31}}, {"cell": 2, "doubts": ["Some of these results are doubtful; see the notes after them."], "solution_energy_eV": {"r²SCAN": 2.16, "PBEsol": 1.82, "RPBE": 2.1}, "barrier_eV": {"r²SCAN": 1.05, "PBEsol": 1.23, "RPBE": 1.09}, "top_over_the_element_eV": {"r²SCAN": 3.21, "PBEsol": 3.05, "RPBE": 3.19}, "end_over_start_eV": {"r²SCAN": 0.79, "PBEsol": 0.98, "RPBE": 0.89}, "log10_of_the_hop's_rate_per_s": {"100 °C": {"r²SCAN": -1.3, "PBEsol": -3.7, "RPBE": -1.9, "spread": 2.4}, "400 °C": {"r²SCAN": 5.3, "PBEsol": 4.0, "RPBE": 5.0, "spread": 1.3}}, "host_settled_by_eV": {"r²SCAN": 1.31}, "in_r²SCAN": {"start's_distance_from_the_void_Å": 0.6, "at_the_start": {"neighbours": {"B": {"count": 1, "shortest_Å": 2.73, "mean_Å": 2.73}, "N": {"count": 1, "shortest_Å": 2.2, "mean_Å": 2.2}, "W": {"count": 7, "shortest_Å": 2.57, "mean_Å": 2.67}}, "charge_e": -0.46, "volume_Å³": 15.9, "moment_μB": 0.0}, "host_atoms_displaced_over_1_Å_at_the_start": {"B": 1, "N": 3, "W": 2}, "rise_in_the_cell's_pressure_on_insertion_GPa": 3.29, "estimated_change_at_a_relaxed_volume_eV": {"solution_energy": -0.11, "barrier": -0.03}, "at_the_top": {"neighbours": {"N": {"count": 1, "shortest_Å": 2.16, "mean_Å": 2.16}, "W": {"count": 8, "shortest_Å": 2.59, "mean_Å": 2.91}}, "charge_e": -0.09, "volume_Å³": 15.7, "moment_μB": 0.0, "atoms_near": "N -1.96 -0.31 -0.85; W 0.57 -2.51 -0.24; W 0.42 1.90 1.71; N -1.52 1.84 1.05; N 2.35 -1.14 -0.22; W -1.52 1.74 -1.27; W 1.77 -0.93 1.75; N 0.71 -1.60 -2.15; W 2.80 0.97 -0.60; N 2.46 1.06 1.57; N -0.73 0.62 -2.96; W -1.45 -1.32 -2.54; W -2.62 -1.97 0.16; W -1.12 -1.75 2.54"}, "moving_most_across_the_top": "the guest", "at_the_end": {"neighbours": {"N": {"count": 3, "shortest_Å": 2.43, "mean_Å": 2.45}, "W": {"count": 8, "shortest_Å": 2.57, "mean_Å": 2.87}}, "charge_e": -0.07, "volume_Å³": 15.5, "moment_μB": 0.0}, "jump_Å": 1.95, "neighbours_left_behind": 4, "other_atoms_that_moved_over_1_Å": [], "band": [[0.0, 0.0], [0.1, 0.14], [0.2, 0.67], [0.3, 0.9], [0.5, 0.96], [1.1], [1.7, 1.0], [1.9, 0.94]], "other_bands'_tops_eV": ["1.20", "1.20", "2.36 (unfinished)", "2.89 (unfinished)", "2.35 (unfinished)"], "moved_with_spin": false, "rise_in_the_cell's_pressure_from_start_to_top_GPa": 0.32}, "notes_on_the_results": {"doubts": ["The host settled by 1.3 eV around this guest, so its cell is no longer quite the one that other guests met."]}}, {"cell": 2, "took_the_site_of_a_host_atom": "B", "barrier_eV": {"PBEsol": 1.24}, "end_over_start_eV": {"PBEsol": 0.61, "RPBE": 0.66}, "log10_of_the_hop's_rate_per_s": {"100 °C": {"r²SCAN": -4.5, "PBEsol": -3.8, "RPBE": -4.5, "spread": 0.7}, "400 °C": {"r²SCAN": 3.5, "PBEsol": 3.9, "RPBE": 3.5, "spread": 0.4}}, "host_settled_in_another_run_by_eV": {"r²SCAN": 0.15}, "in_r²SCAN": {"start's_distance_from_the_void_Å": 1.3, "at_the_start": {"neighbours": {"N": {"count": 1, "shortest_Å": 2.5, "mean_Å": 2.5}, "W": {"count": 11, "shortest_Å": 2.57, "mean_Å": 2.87}}, "charge_e": -0.44, "volume_Å³": 15.1, "moment_μB": 0.0, "atoms_near": "N -1.77 1.70 0.44; W -2.55 -0.21 -0.33; W 2.18 0.13 1.46; W 2.18 0.59 -1.44; W 0.41 -1.30 -2.36; W -0.67 -2.68 0.26; W -0.25 -0.62 2.72; W -0.57 1.32 -2.45; B 1.05 -1.99 1.74; B 1.96 2.12 0.32; W -0.22 2.97 -0.23; W 2.19 -2.03 -0.19; W 0.35 2.11 2.24; W -2.46 0.90 2.34; B -2.61 0.66 -2.30"}, "host_atoms_displaced_over_1_Å_at_the_start": {"B": 2, "N": 1}, "rise_in_the_cell's_pressure_on_insertion_GPa": 3.62, "estimated_change_at_a_relaxed_volume_eV": {"solution_energy": -0.17, "barrier": 0.02}, "at_the_top": {"neighbours": {"B": {"count": 1, "shortest_Å": 2.7, "mean_Å": 2.7}, "W": {"count": 9, "shortest_Å": 2.56, "mean_Å": 2.82}}, "charge_e": -0.56, "volume_Å³": 16.5, "moment_μB": 0.0, "atoms_near": "W 2.09 1.05 -1.05; W -2.55 0.16 0.27; W -0.80 -2.40 0.73; B 1.02 -1.54 1.97; W 2.00 0.58 1.84; W 2.40 -1.46 0.09; W -0.48 1.82 -2.09; N -1.81 2.00 0.98; W 0.85 -1.75 -2.15; W -0.32 -0.28 3.09; W -0.21 3.14 0.31; B -2.42 0.98 -1.80; B 2.04 2.54 0.71; N 2.62 -0.62 -2.19; W -1.90 -0.83 -2.90"}, "moving_most_across_the_top": "B, 4.0 Å from the guest", "at_the_end": {"neighbours": {"B": {"count": 1, "shortest_Å": 2.32, "mean_Å": 2.32}, "W": {"count": 9, "shortest_Å": 2.61, "mean_Å": 2.88}}, "charge_e": -0.57, "volume_Å³": 17.4, "moment_μB": 0.0}, "jump_Å": 2.0, "neighbours_left_behind": 6, "other_atoms_that_moved_over_1_Å": ["B 1.8", "W 1.6", "N 1.2"], "band": [[0.0, 0.0], [0.0, 0.11], [0.1, 0.66], [0.1, 0.49], [0.1, 0.03], [0.0, 0.06], [0.1, 0.48], [0.6, 1.25], [0.9, 1.03], [1.9, 0.63], [2.0, 0.57]], "other_bands'_tops_eV": ["1.26", "1.34", "3.67 (unfinished)", "4.95 (unfinished)"], "moved_with_spin": false, "rise_in_the_cell's_pressure_from_start_to_top_GPa": -0.24}}, {"cell": 3, "took_the_site_of_a_host_atom": "B", "doubts": ["Some of these results are doubtful; see the notes after them."], "solution_energy_eV": {"r²SCAN": 2.07, "PBEsol": 1.74, "RPBE": 2.06}, "barrier_eV": {"r²SCAN": 3.19, "PBEsol": 3.29, "RPBE": 3.17}, "top_over_the_element_eV": {"r²SCAN": 5.27, "PBEsol": 5.03, "RPBE": 5.23}, "end_over_start_eV": {"r²SCAN": 2.96, "PBEsol": 3.0, "RPBE": 3.09}, "log10_of_the_hop's_rate_per_s": {"100 °C": {"r²SCAN": -30.2, "PBEsol": -31.5, "RPBE": -30.0, "spread": 1.5}, "400 °C": {"r²SCAN": -10.8, "PBEsol": -11.5, "RPBE": -10.6, "spread": 0.9}}, "in_r²SCAN": {"start's_distance_from_the_void_Å": 1.3, "at_the_start": {"neighbours": {"B": {"count": 1, "shortest_Å": 2.38, "mean_Å": 2.38}, "N": {"count": 1, "shortest_Å": 2.45, "mean_Å": 2.45}, "W": {"count": 9, "shortest_Å": 2.67, "mean_Å": 2.94}}, "charge_e": -0.26, "volume_Å³": 17.4, "moment_μB": 0.0}, "host_atoms_displaced_over_1_Å_at_the_start": {"B": 2, "N": 1, "W": 1}, "rise_in_the_cell's_pressure_on_insertion_GPa": 3.31, "estimated_change_at_a_relaxed_volume_eV": {"solution_energy": -0.16, "barrier": -0.04}, "at_the_top": {"neighbours": {"N": {"count": 2, "shortest_Å": 2.14, "mean_Å": 2.2}, "W": {"count": 7, "shortest_Å": 2.53, "mean_Å": 2.9}}, "charge_e": 0.07, "volume_Å³": 16.0, "moment_μB": 0.0, "atoms_near": "N -2.02 0.62 0.36; N 1.88 1.10 0.65; W 2.38 -0.69 -0.51; W -2.11 -1.45 0.65; W -1.14 -1.55 -1.94; W 1.23 2.34 -0.98; N 0.80 -1.18 2.47; N -0.29 2.85 0.48; N -0.82 -2.81 -0.13; N -1.82 0.76 -2.30; W -1.76 2.33 -0.81; B 1.58 -0.73 -2.61; W 0.13 1.11 -3.07; W 2.24 0.23 2.43; N 0.28 -0.92 -3.35; W -3.40 0.14 -1.12"}, "moving_most_across_the_top": "N, 2.9 Å from the guest", "at_the_end": {"neighbours": {"N": {"count": 2, "shortest_Å": 2.23, "mean_Å": 2.27}, "W": {"count": 8, "shortest_Å": 2.52, "mean_Å": 2.88}}, "charge_e": -0.01, "volume_Å³": 14.3, "moment_μB": 0.0}, "jump_Å": 3.08, "neighbours_left_behind": 8, "other_atoms_that_moved_over_1_Å": ["N 2.3"], "band": [[0.0, 0.0], [0.1, 0.38], [0.2, 1.27], [0.3, 1.7], [1.0, 2.29], [1.9, 2.87], [2.6, 2.92], [2.7, 3.01], [2.8, 2.97], [2.9, 2.83], [3.1, 2.76]], "band's_warnings": ["neb_end_point"], "other_bands'_tops_eV": ["3.30 (unfinished)", "3.75 (unfinished)", "6.19 (unfinished)"], "moved_with_spin": false, "rise_in_the_cell's_pressure_from_start_to_top_GPa": 0.35}, "notes_on_the_results": {"doubts": ["The motion across the top is chiefly that of other atoms, so the barrier of the hopping atom's own step may differ."]}}, {"cell": 3, "solution_energy_eV": {"r²SCAN": 2.95, "PBEsol": 2.76, "RPBE": 2.92}, "barrier_eV": {"r²SCAN": 1.7, "PBEsol": 1.59, "RPBE": 1.48}, "top_over_the_element_eV": {"r²SCAN": 4.65, "PBEsol": 4.35, "RPBE": 4.39}, "end_over_start_eV": {"r²SCAN": 0.66, "PBEsol": 0.66, "RPBE": 0.66}, "log10_of_the_hop's_rate_per_s": {"100 °C": {"r²SCAN": -10.0, "PBEsol": -8.6, "RPBE": -7.1, "spread": 2.9}, "400 °C": {"r²SCAN": 0.4, "PBEsol": 1.3, "RPBE": 2.1, "spread": 1.7}}, "in_r²SCAN": {"start's_distance_from_the_void_Å": 1.0, "at_the_start": {"neighbours": {"B": {"count": 1, "shortest_Å": 2.69, "mean_Å": 2.69}, "N": {"count": 1, "shortest_Å": 2.27, "mean_Å": 2.27}, "W": {"count": 9, "shortest_Å": 2.55, "mean_Å": 2.94}}, "charge_e": -0.17, "volume_Å³": 15.5, "moment_μB": 0.0}, "host_atoms_displaced_over_1_Å_at_the_start": {"B": 1, "N": 1, "W": 2}, "rise_in_the_cell's_pressure_on_insertion_GPa": 3.66, "estimated_change_at_a_relaxed_volume_eV": {"solution_energy": -0.2, "barrier": -0.09}, "at_the_top": {"neighbours": {"B": {"count": 2, "shortest_Å": 2.23, "mean_Å": 2.32}, "W": {"count": 8, "shortest_Å": 2.55, "mean_Å": 2.89}}, "charge_e": -0.41, "volume_Å³": 16.8, "moment_μB": 0.0}, "moving_most_across_the_top": "the guest", "at_the_end": {"neighbours": {"B": {"count": 1, "shortest_Å": 2.24, "mean_Å": 2.24}, "N": {"count": 1, "shortest_Å": 2.38, "mean_Å": 2.38}, "W": {"count": 9, "shortest_Å": 2.52, "mean_Å": 2.75}}, "charge_e": -0.59, "volume_Å³": 14.6, "moment_μB": 0.0}, "jump_Å": 3.39, "neighbours_left_behind": 8, "other_atoms_that_moved_over_1_Å": ["N 1.1", "W 1.0"], "band": [[0.0, 0.0], [0.2, 0.25], [0.3, 0.59], [0.8, 0.82], [1.3, 1.29], [2.0, 1.58], [2.6, 1.45], [2.9, 1.45], [3.1, 1.22], [3.2, 0.88], [3.4, 0.5]], "other_bands'_tops_eV": ["1.76 (unfinished)", "1.77 (unfinished)", "2.29 (unfinished)", "2.59 (unfinished)", "2.75 (unfinished)"], "moved_with_spin": false, "rise_in_the_cell's_pressure_from_start_to_top_GPa": 0.77}}], "run_times": ["a search for paths on the learned potential PET-MAD-S 1.6 (111 atoms): 6,559 s on 16 vCPUs (AMD EPYC).", "r²SCAN relaxations and elastic bands in our DFT code, for a guest in a void, 21 runs (111 atoms): 26 to 140 s each on one H100.", "searches for saddles and their ends with a learned potential, and not DFT, 9 runs (111 atoms): 40 to 146 s each on one shared H100.", "a search for paths on the learned potential PET-MAD-S 1.6, 5 runs (111 atoms): 1,264 to 3,055 s each on 4 vCPUs (AMD EPYC, Intel Xeon).", "searches for lower electronic states, and single points in r²SCAN, PBEsol and RPBE, in our DFT code, 7 runs (110 to 111 atoms): 31 to 88 s each on one H100.", "r²SCAN relaxation of an element's crystal in our DFT code (1 atoms): 8 s on 8 vCPUs (AMD EPYC).", "PBEsol relaxation of an element's crystal in our DFT code (1 atoms): 6 s on 8 vCPUs (AMD EPYC).", "RPBE relaxation of an element's crystal in our DFT code (1 atoms): 7 s on 8 vCPUs (AMD EPYC).", "searches for lower electronic states, and single points in r²SCAN, PBEsol and RPBE, in our DFT code, 3 runs (110 atoms): 34 to 39 s each on one H200."]}